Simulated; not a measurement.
{"formula": "Sr3Al3N5", "space_group": "P-1", "property": "elastic stiffness", "method": {"name": "r²SCAN, from the stresses under strains of about 1% with the atoms relaxed, at 0 K", "program": "dft", "known_error": "In our tests of r²SCAN on semiconductors and insulators without moments, the bulk modulus was typically 6% from the measured one (167 crystals), and the shear modulus 4%, mostly too high (57)."}, "notes": ["The constants are the independent ones, in Voigt's notation, with x along a and y in the plane of a and b.", "The first three moduli are a polycrystal's, as Hill's means of Reuss's and Voigt's bounds, and they give the sound speeds and the Debye temperature. The hydrostatic bulk modulus is a single crystal's, in the limit of zero pressure. The minimum conductivity is Cahill's estimate of what vibrations alone would carry in the same solid fully disordered, at high temperature, and isn't the crystal's.", "An elastically stable crystal can still have unstable vibrations.", "The remaining notes are on the crystal's structure and ground state.", "The gap in r²SCAN is typically 20 to 30% too narrow, by our tests."], "structure": {"cell": {"a": 5.729, "b": 7.249, "c": 8.57, "alpha": 108.91, "beta": 102.72, "gamma": 96.12}, "sites": [["Sr", "2i", 0.1638, 0.1556, 0.2083], ["Sr", "2i", 0.1693, 0.3582, 0.8787], ["Sr", "2i", 0.3115, 0.9229, 0.6085], ["Al", "2i", 0.2006, 0.4615, 0.5758], ["Al", "2i", 0.3891, 0.6144, 0.2912], ["Al", "2i", 0.4104, 0.8178, 0.9735], ["N", "2i", 0.1236, 0.5516, 0.387], ["N", "2i", 0.2706, 0.0194, 0.9111], ["N", "2i", 0.2815, 0.7197, 0.1213], ["N", "2i", 0.3249, 0.225, 0.5317], ["N", "2i", 0.4487, 0.6081, 0.7818]], "relaxed_in": "r²SCAN", "starting_structure": "a calculated one from the Materials Project"}, "values": {"bulk_modulus_GPa": 113, "shear_modulus_GPa": 57.5, "young_modulus_GPa": 147, "poisson_ratio": 0.28, "elastically_stable": true, "elastic_constants_GPa": {"C11": 209, "C12": 74.4, "C13": 55.7, "C22": 187, "C23": 90.0, "C33": 188, "C44": 76.7, "C55": 62.2, "C66": 56.9, "C14": -17.7, "C15": 1.8, "C16": -5.7, "C24": 3.1, "C25": 0.0, "C26": 22.7, "C34": 7.6, "C35": -28.1, "C36": -2.3, "C45": 2.4, "C46": -19.9, "C56": -11.5}, "density_g_per_cm3": 4.26, "hydrostatic_bulk_modulus_GPa": 112, "bulk_modulus_bounds_GPa": [112, 114], "shear_modulus_bounds_GPa": [51.5, 63.5], "universal_anisotropy_index": 1.2, "bulk_over_shear_modulus": 1.97, "young_moduli_along_x_y_z_GPa": [165, 114, 125], "linear_compressibilities_along_x_y_z_per_TPa": [2.96, 2.55, 3.42], "longitudinal_sound_speed_km_per_s": 6.67, "transverse_sound_speed_km_per_s": 3.67, "mean_sound_speed_km_per_s": 4.09, "debye_temperature_K": 498, "minimum_lattice_thermal_conductivity_W_per_m_K": 1.3}, "ground_state": {"method": "r²SCAN", "program": "dft", "energy_above_hull_meV_per_atom": 0, "magnetic_order": "none"}, "run_times": {"this_property": ["r²SCAN relaxation in a fixed cell for the elastic constants, 8 runs (22 atoms, 60 k-points): from 38 s (4 steps) to 2.2 min (5 steps) on 4 vCPUs, summing to 9.4 min.", "r²SCAN relaxation in a fixed cell for the elastic constants, 3 runs (22 atoms, 60 k-points): from 3 s (3 steps) to 4 s (4 steps) on one H100 GPU, summing to 10 s.", "r²SCAN relaxation in a fixed cell for the elastic constants, 2 runs (22 atoms, 60 k-points): 12 s (4 steps) and 14 s (5 steps) on 16 vCPUs (AMD EPYC).", "Together these used 45 vCPU-minutes and 10 s of an H100."]}}